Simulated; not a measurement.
{"formula": "Y2CoSi", "space_group": "P2_1/m", "property": "Bader charges", "method": {"name": "r²SCAN, with Bader's analysis of the density", "program": "our DFT code", "known_error": "In our tests on over 100 crystals, our DFT code's and VASP's mean charges of an element differed by 0.01 e in the median, and by about 0.3 e at most, in perchlorates, where our DFT code's match a calculation with all the electrons."}, "notes": ["A Bader charge is not an oxidation state: in a salt it's usually smaller, and in an alloy it also counts how the atoms share the space.", "Our own script averages the atoms' charges, and gives any maximum of the density on a bond between two like atoms of a non-metal or metalloid to those atoms.", "Electrons between the atoms, as in an electride, count as an atom's unless the density has a maximum there.", "The remaining notes are on the crystal's structure and ground state.", "r²SCAN puts the magnetic metals Cr, Fe and Co too low in energy beside many of their compounds, so one that has been made can seem unstable, most of all where that element is among its competing phases.", "r²SCAN can give a metal moments that are too large, or that the real one lacks, and can choose the wrong order."], "caution": "The crystal's structure or ground state is in some doubt; see the notes after the results.", "values": {"mean_charges_e": {"Y": 1.54, "Co": -1.34, "Si": -1.73}, "mean_basin_volumes_Å3": {"Y": 17.0, "Co": 24.0, "Si": 28.1}}, "structure": {"cell": {"a": 5.794, "b": 4.078, "c": 7.94, "beta": 113.23}, "sites": [["Y", "2e", 0.2014, 0.25, 0.4192], ["Y", "2e", 0.718, 0.25, 0.9374], ["Co", "2e", 0.1538, 0.25, 0.7776], ["Si", "2e", 0.6451, 0.25, 0.2891]], "relaxed_in": "r²SCAN", "starting_structure": "a calculated one from the Alexandria database"}, "ground_state": {"method": "r²SCAN", "program": "our DFT code", "energy_above_hull_meV_per_atom": 88, "magnetic_order": "antiferromagnetic"}, "notes_on_the_results": {"notes": ["The remaining notes are on the crystal's structure and ground state.", "Another structure of this formula, one from OQMD in space group Amm2, lies 16 meV per atom below the crystal."]}, "run_times": {"this_property": ["Our DFT code, r²SCAN single point with Bader charges (8 atoms, 528 k-points, spin-polarised): 1.9 min on 16 vCPUs (Intel Xeon)."]}}